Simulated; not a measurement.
{"formula": "LaVO4", "space_group": "P2_1/c", "property": "the optical frequencies, with the atoms that move in each", "method": {"name": "lattice dynamics at Γ, starting from the crystal as relaxed in PBE+U (U = 2.4 eV on V)", "program": "our DFT code", "run_in": "PBE+U", "as_run": ["Our DFT code calculated the vibrations at Γ by perturbation theory in PBE+U, for the relaxed crystal."], "in_general": "The harmonic frequencies at the zone centre of the primitive cell are calculated in the ground state's own method and magnetic order, for a metal or an insulator. They leave out the longitudinal shift, anharmonicity and the rest of the zone, so they can't show that a crystal is stable. Against 15 or more crystals' measurements, r²SCAN's and HSE06's highest frequency was typically 2 or 3% off, more if soft. Our DFT code gives the force constants, or VASP the forces on displaced atoms, from which our own scripts take them. The scripts impose the crystal's symmetry and the acoustic sum rule, and find the modes."}, "notes": ["Our DFT code calculated the vibrations at Γ by perturbation theory in PBE+U, for the relaxed crystal."], "structure": {"cell": {"a": 6.77, "b": 7.342, "c": 8.455, "beta": 125.52}, "sites": [["La", "4e", 0.1802, 0.1542, 0.2794], ["V", "4e", 0.3127, 0.6632, 0.1992], ["O", "4e", 0.1136, 0.656, 0.6139], ["O", "4e", 0.1765, 0.0026, 0.7521], ["O", "4e", 0.3464, 0.6024, 0.021], ["O", "4e", 0.3922, 0.2175, 0.1174]], "relaxed_in": "PBE+U (U = 2.4 eV on V)", "starting_structure": "a measured one from the Crystallography Open Database"}, "values": {"lowest_optical_vibration_at_Γ_in_cm⁻¹": 66, "highest_vibration_at_Γ_without_the_longitudinal_shift_in_cm⁻¹": 862}, "notes_on_the_results": {"notes": ["Optical vibrations at Γ in cm⁻¹, each with the element that has the largest share of its kinetic energy: 66 (73% La), 68 (79% La), 76 (80% La), 82 (61% La), 86 (79% La), 94 (78% La), 96 (43% La), 99 (91% La), 109 (70% La), 118 (69% O), 121 (68% La), 127 (52% O), 130 (46% O), 140 (84% O), 141 (47% O), 145 (47% O), 145 (56% O), 148 (87% O), 155 (44% La), 157 (40% O), 161 (62% O), 175 (53% O), 180 (82% O), 182 (80% O), 184 (56% O), 204 (87% O), 208 (77% O), 213 (67% O), 216 (90% O), 224 (83% O), 235 (79% O), 239 (97% O), 243 (95% O), 280 (87% O), 284 (93% O), 295 (83% O), 300 (94% O), 317 (86% O), 318 (94% O), 333 (94% O), 335 (87% O), 349 (95% O), 350 (95% O), 366 (95% O), 374 (86% O), 379 (89% O), 385 (89% O), 404 (78% O), 410 (92% O), 414 (73% O), 419 (77% O), 419 (94% O), 461 (80% O), 746 (65% O), 748 (66% O), 755 (64% O), 764 (66% O), 769 (65% O), 770 (68% O), 785 (70% O), 799 (71% O), 807 (69% O), 814 (77% O), 816 (69% O), 833 (98% O), 835 (84% O), 848 (98% O), 849 (86% O), 862 (79% O). In a polar crystal these are the transverse frequencies.", "Each element's frequency in cm⁻¹, if one of its atoms moved in every primitive cell, all in step, with the other atoms held, as a root mean square over sites and directions: La 118, V 496 and O 470. The root mean square of all the frequencies at Γ, with the three acoustic ones as zero, is 437 cm⁻¹."]}, "run_times": {"this_calculation": ["Our DFT code, PBE+U DFPT Γ-point phonons with their ground state (24 atoms, 30 k-points): 7.2 min on 16 vCPUs (AMD EPYC)."]}}